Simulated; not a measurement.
{"formula": "CaNiGa2", "space_group": "Cmcm", "property": "electron–phonon coupling and superconductivity", "method": {"name": "Harmonic phonons and their coupling to the electrons by linear response in r²SCAN, without spin–orbit coupling, and then the isotropic Eliashberg equations, with an assumed μ* of 0.13, the conventional value (arXiv:cond-mat/9604124), which we take at the phonons' root mean square energy", "program": "dft", "known_error": "In our tests on 39 superconductors it gave 0.3 to 5.5 times the measured transition temperature, and typically 1.3 times, on 20 its λ was typically 1.5 times the value inferred from experiment, and a few metals that hardly superconduct, or don't, got transitions of up to 12 K."}, "notes": ["The mesh of phonons stands for a supercell 12 Å wide. The electrons' smearing of 0.4 eV, with which the phonons were calculated, can hide a weak charge-density wave. For the sums over the Fermi surface, the phonons and their coupling were interpolated onto a much denser mesh.", "In our test, V and two compounds of Ni got three to five times their measured transitions, and other crystals that are rich in V, Cr or Ni may too.", "A transition temperature of zero means that none was found down to 0.1 K.", "Our own script gets the gap at 0 K, which is Δ and not 2Δ, from the isotropic transition by Mitrović's fit, the coherence length from that gap, and the penetration depth from λ and the plasma energy, as means over directions for a crystal without defects."], "caution": "Some of these results are doubtful; see the notes after them.", "values": {"electron_phonon_coupling_lambda": 0.39, "lambda_by_the_element_that_moves": {"Ca": 0.08, "Ni": 0.08, "Ga": 0.23}, "three_lowest_branches_share_of_lambda_percent": 31, "most_strongly_coupled_share_of_the_zone_that_gives_half_of_lambda_percent": 46, "superconducting_temperature_K": 0.23, "superconducting_temperature_at_other_mu_star_K": {"0.10": 0.57, "0.16": 0}, "superconducting_temperature_anisotropic_K": 0.26, "superconducting_temperature_by_mcmillans_formula_K": 0.27, "superconducting_temperature_by_allen_and_dynes_formula_K": 0.27, "superconducting_gap_meV": 0.035, "london_penetration_depth_nm": 46, "coherence_length_nm": 2700, "sommerfeld_coefficient_with_phonon_enhancement_mJ_per_K2_per_mol_of_formula_units": 5.8, "states_of_both_spins_at_fermi_level_per_eV_per_atom": 0.44, "plasma_energy_eV": 5.0, "root_mean_square_fermi_speed_1e6_m_per_s": 0.63, "coupling_weighted_logarithmic_mean_phonon_energy_meV": 14, "coupling_weighted_root_mean_square_phonon_energy_meV": 17, "lambda_times_mean_square_phonon_energy_meV2": 110, "phonon_energy_below_which_half_of_lambda_lies_meV": 15, "highest_phonon_energy_meV": 30}, "structure": {"cell": {"a": 4.012, "b": 10.402, "c": 6.889}, "sites": [["Ca", "4c", 0, 0.055, 0.25], ["Ni", "4c", 0, 0.7815, 0.25], ["Ga", "8f", 0, 0.3345, 0.0574]], "relaxed_in": "r²SCAN", "starting_structure": "a measured one from the Crystallography Open Database"}, "ground_state": {"method": "r²SCAN", "program": "dft", "energy_above_hull_meV_per_atom": 5, "magnetic_order": "none"}, "notes_on_the_results": {"notes": ["The anisotropic transition temperature is from equations that let the gap vary over the Fermi surface, and follow the density of states away from the Fermi level. At a quarter of that temperature, the middle 90% of the states at the Fermi level have gaps of 0.029 to 0.046 meV, a spread of 45% of their mean. With a transition under 1 K, that spread is unsure, and isn't among the values.", "With an eighth of the points on the mesh for the Fermi surface, λ comes out within 1%, and the transition within 0.1 K. The full mesh's density of states is within 3% of the converged one. The phonons' own mesh wasn't refined. At q = (0, 0, 0.5), q = (0, 1, 0.5) and q = (0.5, 0.5, 0) in the reciprocal axes of the cell that is given, where a distortion would double the primitive cell, the phonons are merely interpolated, so an instability there could be missed."]}, "run_times": {"this_property": ["r²SCAN single point, 2 runs (8 atoms): 5 s (72 k-points) and 14 s (600 k-points) on 4 vCPUs.", "r²SCAN relaxation (8 atoms, 300 k-points, 4 steps): 19 s on 4 vCPUs (Intel Xeon 6975P-C).", "r²SCAN DFPT electron–phonon coupling with its ground state, Boltzmann resistivity and Eliashberg equations (8 atoms, 324 k-points, 12-point q-mesh, 6,144-point fine k- and q-mesh): 67 min on 60 vCPUs (Intel Xeon).", "Together these used 67 vCPU-hours."]}}